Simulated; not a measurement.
{"formula": "C14H16CuF6N8O6S2", "space_group": "P-1", "property": "band gap", "method": {"name": "HSE06, without phonons or spin–orbit coupling", "program": "dft", "known_error": "In our tests on nine magnetic oxides of copper, HSE06's gap was always wider than the measured one, by 1.4 eV on average."}, "notes": ["The least direct gap is taken within one spin.", "Excitations within a partly filled d shell can absorb light far below this gap.", "Coordinates of k are in the reciprocal axes of the conventional cell.", "The remaining notes are on the crystal's structure and ground state.", "r²SCAN+rVV10 can choose the wrong magnetic order, or give one to a crystal that really has none."], "caution": "The crystal's structure or ground state is in some doubt; see the notes after the results.", "values": {"band_gap_eV": 4.06, "gap_type": "indirect, but nearly direct", "valence_top_at": "zone-boundary point k = (0.5, −0.5, 0.5)", "conduction_bottom_at": "Γ", "least_direct_gap_eV": 4.07, "least_direct_gap_at": "zone-boundary point k = (0.5, −0.5, 0.5)", "sizes_of_the_largest_moments_within_atomic_spheres_μB": {"Cu": 0.74}}, "structure": {"cell": {"a": 8.231, "b": 8.637, "c": 9.546, "alpha": 111.93, "beta": 92.03, "gamma": 116.87}, "sites": [["Cu", "1a", 0, 0, 0], ["C", "2i", 0.0723, 0.9185, 0.6809], ["C", "2i", 0.1713, 0.0104, 0.5936], ["C", "2i", 0.2444, 0.2049, 0.687], ["C", "2i", 0.2841, 0.6135, 0.3792], ["C", "2i", 0.4297, 0.2309, 0.1083], ["C", "2i", 0.4239, 0.7784, 0.8237], ["C", "2i", 0.4877, 0.0592, 0.2027], ["O", "2i", 0.034, 0.3235, 0.1261], ["O", "2i", 0.074, 0.6439, 0.1953], ["O", "2i", 0.3144, 0.5702, 0.0973], ["N", "2i", 0.0845, 0.0486, 0.8188], ["N", "2i", 0.1908, 0.2219, 0.8203], ["N", "2i", 0.2633, 0.0854, 0.0955], ["N", "2i", 0.302, 0.9832, 0.1543], ["H", "2i", -0.0049, 0.7674, 0.6532], ["H", "2i", 0.1837, 0.9439, 0.4772], ["H", "2i", 0.2191, 0.3457, 0.914], ["H", "2i", 0.1976, 0.8582, 0.1513], ["H", "2i", 0.3273, 0.3307, 0.6683], ["H", "2i", 0.2749, 0.6845, 0.8019], ["H", "2i", 0.4365, 0.3345, 0.0683], ["H", "2i", 0.4577, 1.0085, 0.7504], ["S", "2i", 0.1631, 0.5281, 0.1767], ["F", "2i", 0.1605, 0.5922, 0.4676], ["F", "2i", 0.3675, 0.5143, 0.3876], ["F", "2i", 0.4146, 0.8002, 0.438]], "relaxed_in": "r²SCAN+rVV10", "starting_structure": "a measured one from the Crystallography Open Database"}, "ground_state": {"method": "r²SCAN+rVV10", "program": "dft", "energy_above_hull_meV_per_atom": 304, "band_gap_eV": 2.04, "magnetic_order": "ferromagnetic", "kind_of_order_is_decided_in_this_method": false}, "notes_on_the_results": {"notes": ["Both edges belong to the minority spin.", "The remaining notes are on the crystal's structure and ground state.", "Its volume ends 8% smaller than in the measured structure from which it began. The calculation leaves out thermal and zero-point expansion.", "The magnetic order is undecided, since the lowest states are too close to rank with confidence. The spins lie 8.2 Å or more apart and hardly couple, so they would be paramagnetic at all but the lowest temperatures."]}, "run_times": {"this_property": ["HSE06 single point with band energies (53 atoms, 18 k-points, bands at 7 k-points, spin-polarised): 83 s on 32 vCPUs (Intel Xeon)."]}}